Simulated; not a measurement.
{"material": "amorphous B₀.₉Sc₀.₁O₁.₂₉N₀.₁₄ on 4H-SiC", "family": "amorphous insulators on GaN and silicon carbide", "design": {"channel": "4H-SiC", "host": "B", "guest": "Sc", "share": 0.1, "nitrogen": 0.1}, "what": "one periodic stack of amorphous B₀.₉Sc₀.₁O₁.₂₉N₀.₁₄ and 4H-SiC(0001), with two interfaces", "formula": "Sc5B45C120H24N8O75Si120", "method": "Quenched from the melt with the learned potential PET-MAD, and partly relaxed in r²SCAN with the channel's inner planes held. The barriers use this stack's line-up, HSE06 edges for the channel, and dielectric-dependent PBE0 edges for the vibrating glass. The channel is two mirrored halves, whose backs are capped with hydrogen and face each other across a gap.", "check_against_measurements": {"summary": "Barriers for holes were compared with 18 photoemission values from three groups, mostly of simple oxides on GaN. A change of insulator within one group's values was 0.63 eV off, against 1.03 eV for predicting no change, but among the metal oxides alone it was hardly better than predicting no change. Barriers for electrons failed the same check (1.6 eV off, no better than no change), and oxynitrides, the interface's own dipole and the other properties are unchecked.", "properties": {"barrier for holes": {"bar": "missed, with an error in a change of 0.63 eV, where 0.5 was allowed and predicting no change gives 1.03", "least_change_taken_as_resolved": "0.65 eV"}}, "failed": {"barrier for electrons": "an error in a change of 1.63 eV, against a bar of 0.50 and 1.60 for predicting no change"}}, "known_limit": "Against 12 measured cases on GaN and SiC, ten of this method's conduction edges were within about 0.8 eV, as often high as low. MgO's was about 3 eV too low, and that of an oxide of Al and Ti 1.5 eV too high. So a change in the barrier for electrons between insulators was no better than predicting none.", "caveats": ["By our own rule, a cell is partly crystallised if its cations' strongest Bragg peak is over half a perfect crystal's. Glassy ones have 0.15 to 0.4 of it, and some lie between.", "The hybrid's gaps of these glasses can miss those of real films by about 2 eV either way. Silica's is 9.9 eV against a measured 8.9 (Afanas'ev and Stesmans, 2000), and MgO's barriers on GaN are 2.3 eV for holes and 0.1 for electrons, against a measured 1.2 and 2.8 (Supardan and colleagues, 2019)."], "quench_ps": 13.8, "partly_crystallised": false, "strongest_bragg_peak_of_the_cations": 0.134, "barriers_ev": {"electrons": 2.856, "holes": 2.716}, "r2scan_gap_at_one_k_point_ev": 2.416, "largest_force_left_ev_angstrom": 0.613, "structure_from_learned_potential": {"lattice_angstrom": [[9.228, 5.328, 0.0], [-9.228, 5.328, 0.0], [0.0, 0.0, 47.601]], "sites_fractional": [["Si", 0.0018, 0.4982, 0.5727], ["Si", 0.16, 0.828, 0.5757], ["Si", 0.9993, 0.0025, 0.5763], ["Si", 0.1722, 0.3339, 0.5743], ["Si", 0.3389, 0.671, 0.5751], ["Si", 0.3294, 0.167, 0.5766], ["Si", 0.5053, 0.5006, 0.5747], ["Si", 0.6611, 0.835, 0.5768], ["Si", 0.5017, 0.0058, 0.5742], ["Si", 0.6648, 0.3392, 0.5753], ["Si", 0.84, 0.6705, 0.5755], ["Si", 0.8382, 0.1787, 0.5771], ["C", 0.1692, 0.6671, 0.5623], ["C", 0.3291, 0.999, 0.5638], ["C", 0.1655, 0.1656, 0.5618], ["C", 0.3385, 0.5035, 0.5626], ["C", 0.5008, 0.838, 0.5614], ["C", 0.4969, 0.3314, 0.5617], ["C", 0.671, 0.6713, 0.5636], ["C", 0.8309, 0.004, 0.5649], ["C", 0.6698, 0.1735, 0.5629], ["C", 0.8343, 0.5017, 0.5617], ["C", 0.0004, 0.8372, 0.562], ["C", 0.005, 0.3335, 0.5614], ["Si", 0.1675, 0.6671, 0.5226], ["Si", 0.3319, 0.9998, 0.5232], ["Si", 0.1663, 0.166, 0.5226], ["Si", 0.3343, 0.5006, 0.5227], ["Si", 0.5003, 0.8342, 0.5224], ["Si", 0.499, 0.3325, 0.5225], ["Si", 0.6677, 0.6679, 0.5232], ["Si", 0.8326, 0.0009, 0.5238], ["Si", 0.6677, 0.1682, 0.523], ["Si", 0.8329, 0.5002, 0.5224], ["Si", 0.0001, 0.8343, 0.5226], ["Si", 0.0006, 0.3325, 0.5223], ["C", 0.1667, 0.5, 0.5097], ["C", 0.3333, 0.8333, 0.5097], ["C", 0.1667, 1.0, 0.5097], ["C", 0.3333, 0.3333, 0.5097], ["C", 0.5, 0.6667, 0.5097], ["C", 0.5, 0.1667, 0.5097], ["C", 0.6667, 0.5, 0.5097], ["C", 0.8333, 0.8333, 0.5097], ["C", 0.6667, 1.0, 0.5097], ["C", 0.8333, 0.3333, 0.5097], ["C", 0.0, 0.6667, 0.5097], ["C", 0.0, 0.1667, 0.5097], ["Si", 0.1667, 0.5, 0.4699], ["Si", 0.3333, 0.8333, 0.4699], ["Si", 0.1667, 1.0, 0.4699], ["Si", 0.3333, 0.3333, 0.4699], ["Si", 0.5, 0.6667, 0.4699], ["Si", 0.5, 0.1667, 0.4699], ["Si", 0.6667, 0.5, 0.4699], ["Si", 0.8333, 0.8333, 0.4699], ["Si", 0.6667, 1.0, 0.4699], ["Si", 0.8333, 0.3333, 0.4699], ["Si", 0.0, 0.6667, 0.4699], ["Si", 0.0, 0.1667, 0.4699], ["C", 0.1667, 0.6667, 0.4567], ["C", 0.3333, 0.0, 0.4567], ["C", 0.1667, 0.1667, 0.4567], ["C", 0.3333, 0.5, 0.4567], ["C", 0.5, 0.8333, 0.4567], ["C", 0.5, 0.3333, 0.4567], ["C", 0.6667, 0.6667, 0.4567], ["C", 0.8333, 0.0, 0.4567], ["C", 0.6667, 0.1667, 0.4567], ["C", 0.8333, 0.5, 0.4567], ["C", 0.0, 0.8333, 0.4567], ["C", 0.0, 0.3333, 0.4567], ["Si", 0.1667, 0.6667, 0.417], ["Si", 0.3333, 0.0, 0.417], ["Si", 0.1667, 0.1667, 0.417], ["Si", 0.3333, 0.5, 0.417], ["Si", 0.5, 0.8333, 0.417], ["Si", 0.5, 0.3333, 0.417], ["Si", 0.6667, 0.6667, 0.417], ["Si", 0.8333, 0.0, 0.417], ["Si", 0.6667, 0.1667, 0.417], ["Si", 0.8333, 0.5, 0.417], ["Si", 0.0, 0.8333, 0.417], ["Si", 0.0, 0.3333, 0.417], ["C", 1.0, 0.5, 0.4039], ["C", 0.1667, 0.8333, 0.4039], ["C", 0.0, 0.0, 0.4039], ["C", 0.1667, 0.3333, 0.4039], ["C", 0.3333, 0.6667, 0.4039], ["C", 0.3333, 0.1667, 0.4039], ["C", 0.5, 0.5, 0.4039], ["C", 0.6667, 0.8333, 0.4039], ["C", 0.5, 1.0, 0.4039], ["C", 0.6667, 0.3333, 0.4039], ["C", 0.8333, 0.6667, 0.4039], ["C", 0.8333, 0.1667, 0.4039], ["Si", 1.0, 0.5, 0.3641], ["Si", 0.1667, 0.8333, 0.3641], ["Si", 0.0, 0.0, 0.3641], ["Si", 0.1667, 0.3333, 0.3641], ["Si", 0.3333, 0.6667, 0.3641], ["Si", 0.3333, 0.1667, 0.3641], ["Si", 0.5, 0.5, 0.3641], ["Si", 0.6667, 0.8333, 0.3641], ["Si", 0.5, 1.0, 0.3641], ["Si", 0.6667, 0.3333, 0.3641], ["Si", 0.8333, 0.6667, 0.3641], ["Si", 0.8333, 0.1667, 0.3641], ["C", 0.1667, 0.6667, 0.3509], ["C", 0.3333, 0.0, 0.3509], ["C", 0.1667, 0.1667, 0.3509], ["C", 0.3333, 0.5, 0.3509], ["C", 0.5, 0.8333, 0.3509], ["C", 0.5, 0.3333, 0.3509], ["C", 0.6667, 0.6667, 0.3509], ["C", 0.8333, 0.0, 0.3509], ["C", 0.6667, 0.1667, 0.3509], ["C", 0.8333, 0.5, 0.3509], ["C", 0.0, 0.8333, 0.3509], ["C", 0.0, 0.3333, 0.3509], ["H", 0.1667, 0.6667, 0.3284], ["H", 0.3333, 0.0, 0.3284], ["H", 0.1667, 0.1667, 0.3284], ["H", 0.3333, 0.5, 0.3284], ["H", 0.5, 0.8333, 0.3284], ["H", 0.5, 0.3333, 0.3284], ["H", 0.6667, 0.6667, 0.3284], ["H", 0.8333, 0.0, 0.3284], ["H", 0.6667, 0.1667, 0.3284], ["H", 0.8333, 0.5, 0.3284], ["H", 0.0, 0.8333, 0.3284], ["H", 0.0, 0.3333, 0.3284], ["Si", 0.001, 0.5009, 0.0009], ["Si", 0.1715, 0.8398, 0.9989], ["Si", 0.9922, 0.0014, 0.9993], ["Si", 0.1598, 0.3372, 0.9996], ["Si", 0.336, 0.6664, 0.9997], ["Si", 0.3361, 0.1798, 0.9996], ["Si", 0.5059, 0.5015, 0.0002], ["Si", 0.6674, 0.8397, 0.0013], ["Si", 0.4939, 0.9992, 0.0011], ["Si", 0.6685, 0.3321, 0.999], ["Si", 0.8274, 0.665, 0.9993], ["Si", 0.8289, 0.1622, 0.0023], ["C", 0.1688, 0.6701, 0.0125], ["C", 0.332, 0.0078, 0.013], ["C", 0.163, 0.169, 0.0116], ["C", 0.3337, 0.498, 0.0125], ["C", 0.4986, 0.8348, 0.0138], ["C", 0.5045, 0.336, 0.0139], ["C", 0.666, 0.6709, 0.0133], ["C", 0.8317, 0.0003, 0.0155], ["C", 0.6631, 0.1646, 0.0134], ["C", 0.8333, 0.5014, 0.0126], ["C", 0.9991, 0.8342, 0.0106], ["C", 0.995, 0.3324, 0.0144], ["Si", 0.1672, 0.6676, 0.0525], ["Si", 0.3331, 0.0018, 0.0528], ["Si", 0.1659, 0.1671, 0.0522], ["Si", 0.3333, 0.4993, 0.0525], ["Si", 0.4998, 0.8335, 0.0531], ["Si", 0.501, 0.3335, 0.053], ["Si", 0.6664, 0.6673, 0.053], ["Si", 0.8332, 1.0, 0.0539], ["Si", 0.6658, 0.1663, 0.0531], ["Si", 0.8331, 0.5002, 0.0526], ["Si", 0.9999, 0.8333, 0.0519], ["Si", 0.9993, 0.333, 0.0535], ["C", 0.1667, 0.5, 0.066], ["C", 0.3333, 0.8333, 0.066], ["C", 0.1667, 1.0, 0.066], ["C", 0.3333, 0.3333, 0.066], ["C", 0.5, 0.6667, 0.066], ["C", 0.5, 0.1667, 0.066], ["C", 0.6667, 0.5, 0.066], ["C", 0.8333, 0.8333, 0.066], ["C", 0.6667, 1.0, 0.066], ["C", 0.8333, 0.3333, 0.066], ["C", 0.0, 0.6667, 0.066], ["C", 0.0, 0.1667, 0.066], ["Si", 0.1667, 0.5, 0.1058], ["Si", 0.3333, 0.8333, 0.1058], ["Si", 0.1667, 1.0, 0.1058], ["Si", 0.3333, 0.3333, 0.1058], ["Si", 0.5, 0.6667, 0.1058], ["Si", 0.5, 0.1667, 0.1058], ["Si", 0.6667, 0.5, 0.1058], ["Si", 0.8333, 0.8333, 0.1058], ["Si", 0.6667, 1.0, 0.1058], ["Si", 0.8333, 0.3333, 0.1058], ["Si", 0.0, 0.6667, 0.1058], ["Si", 0.0, 0.1667, 0.1058], ["C", 0.1667, 0.6667, 0.119], ["C", 0.3333, 0.0, 0.119], ["C", 0.1667, 0.1667, 0.119], ["C", 0.3333, 0.5, 0.119], ["C", 0.5, 0.8333, 0.119], ["C", 0.5, 0.3333, 0.119], ["C", 0.6667, 0.6667, 0.119], ["C", 0.8333, 0.0, 0.119], ["C", 0.6667, 0.1667, 0.119], ["C", 0.8333, 0.5, 0.119], ["C", 0.0, 0.8333, 0.119], ["C", 0.0, 0.3333, 0.119], ["Si", 0.1667, 0.6667, 0.1587], ["Si", 0.3333, 0.0, 0.1587], ["Si", 0.1667, 0.1667, 0.1587], ["Si", 0.3333, 0.5, 0.1587], ["Si", 0.5, 0.8333, 0.1587], ["Si", 0.5, 0.3333, 0.1587], ["Si", 0.6667, 0.6667, 0.1587], ["Si", 0.8333, 0.0, 0.1587], ["Si", 0.6667, 0.1667, 0.1587], ["Si", 0.8333, 0.5, 0.1587], ["Si", 0.0, 0.8333, 0.1587], ["Si", 0.0, 0.3333, 0.1587], ["C", 1.0, 0.5, 0.1718], ["C", 0.1667, 0.8333, 0.1718], ["C", 0.0, 0.0, 0.1718], ["C", 0.1667, 0.3333, 0.1718], ["C", 0.3333, 0.6667, 0.1718], ["C", 0.3333, 0.1667, 0.1718], ["C", 0.5, 0.5, 0.1718], ["C", 0.6667, 0.8333, 0.1718], ["C", 0.5, 1.0, 0.1718], ["C", 0.6667, 0.3333, 0.1718], ["C", 0.8333, 0.6667, 0.1718], ["C", 0.8333, 0.1667, 0.1718], ["Si", 1.0, 0.5, 0.2116], ["Si", 0.1667, 0.8333, 0.2116], ["Si", 0.0, 0.0, 0.2116], ["Si", 0.1667, 0.3333, 0.2116], ["Si", 0.3333, 0.6667, 0.2116], ["Si", 0.3333, 0.1667, 0.2116], ["Si", 0.5, 0.5, 0.2116], ["Si", 0.6667, 0.8333, 0.2116], ["Si", 0.5, 1.0, 0.2116], ["Si", 0.6667, 0.3333, 0.2116], ["Si", 0.8333, 0.6667, 0.2116], ["Si", 0.8333, 0.1667, 0.2116], ["C", 0.1667, 0.6667, 0.2248], ["C", 0.3333, 0.0, 0.2248], ["C", 0.1667, 0.1667, 0.2248], ["C", 0.3333, 0.5, 0.2248], ["C", 0.5, 0.8333, 0.2248], ["C", 0.5, 0.3333, 0.2248], ["C", 0.6667, 0.6667, 0.2248], ["C", 0.8333, 0.0, 0.2248], ["C", 0.6667, 0.1667, 0.2248], ["C", 0.8333, 0.5, 0.2248], ["C", 0.0, 0.8333, 0.2248], ["C", 0.0, 0.3333, 0.2248], ["H", 0.1667, 0.6667, 0.2473], ["H", 0.3333, 0.0, 0.2473], ["H", 0.1667, 0.1667, 0.2473], ["H", 0.3333, 0.5, 0.2473], ["H", 0.5, 0.8333, 0.2473], ["H", 0.5, 0.3333, 0.2473], ["H", 0.6667, 0.6667, 0.2473], ["H", 0.8333, 0.0, 0.2473], ["H", 0.6667, 0.1667, 0.2473], ["H", 0.8333, 0.5, 0.2473], ["H", 0.0, 0.8333, 0.2473], ["H", 0.0, 0.3333, 0.2473], ["O", 0.8173, 0.1343, 0.9674], ["B", 0.473, 0.0713, 0.8403], ["O", 0.6671, 0.5151, 0.7113], ["O", 0.6844, 0.8704, 0.9665], ["O", 0.0628, 0.5597, 0.6871], ["O", 0.3527, 0.8701, 0.9253], ["O", 0.5571, 0.7174, 0.9118], ["O", 0.1684, 0.7596, 0.719], ["B", 0.5634, 0.0615, 0.8875], ["O", 0.5773, 0.2494, 0.7889], ["O", 0.006, 0.4835, 0.9667], ["O", 0.8556, 0.2243, 0.611], ["B", 0.7877, 0.5009, 0.7108], ["O", 0.4738, 0.3274, 0.7368], ["B", 0.4366, 0.3818, 0.6643], ["O", 0.4209, 0.4496, 0.7858], ["O", 0.175, 0.5245, 0.7634], ["B", 0.6476, 0.1937, 0.8018], ["O", 0.6829, 0.5881, 0.9216], ["B", 0.4233, 0.0716, 0.7024], ["B", 0.3152, 0.8308, 0.7222], ["Sc", 0.6041, 0.89, 0.7021], ["O", 0.4083, 0.7149, 0.8159], ["B", 0.2769, 0.0668, 0.6351], ["N", 0.1621, 0.0982, 0.8183], ["B", 0.6669, 0.5748, 0.9504], ["O", 0.2772, 0.4826, 0.8935], ["B", 0.4274, 0.4001, 0.8563], ["B", 0.9959, 0.6981, 0.6224], ["B", 0.8267, 0.9999, 0.9558], ["O", 0.8289, 0.7629, 0.7645], ["B", 0.7624, 0.0199, 0.903], ["B", 0.4045, 0.3561, 0.9522], ["O", 0.9629, 0.6807, 0.791], ["O", 0.3354, 0.3623, 0.9291], ["B", 0.9546, 0.7792, 0.7732], ["O", 0.5222, 0.4894, 0.6089], ["O", 0.6251, 0.8263, 0.611], ["O", 0.0929, 0.8949, 0.7674], ["O", 0.4496, 0.6783, 0.704], ["O", 0.5622, 0.4043, 0.6515], ["B", 0.2767, 0.2898, 0.6232], ["O", 0.94, 0.1558, 0.6998], ["N", 0.7026, 0.1173, 0.7136], ["O", 0.9855, 0.1014, 0.6545], ["O", 0.3513, 0.0476, 0.8263], ["O", 0.3188, 0.088, 0.7167], ["B", 0.0513, 0.6486, 0.7065], ["O", 0.9381, 0.3897, 0.6511], ["O", 0.5429, 0.195, 0.6939], ["B", 0.3642, 0.1897, 0.7375], ["O", 0.4265, 0.3881, 0.6927], ["O", 0.4651, 0.0414, 0.8695], ["B", 0.1637, 0.5873, 0.7842], ["B", 0.5371, 0.7234, 0.8254], ["O", 0.3638, 0.0168, 0.6458], ["O", 0.7779, 0.2073, 0.7932], ["B", 0.8885, 0.065, 0.6766], ["O", 0.9976, 0.4838, 0.6067], ["O", 0.723, 0.866, 0.7336], ["O", 0.6006, 0.1185, 0.8276], ["B", 0.0371, 0.0378, 0.6379], ["O", 0.1283, 0.7944, 0.6097], ["B", 0.679, 0.2268, 0.7047], ["O", 0.6031, 0.8081, 0.8479], ["B", 0.8485, 0.1582, 0.7199], ["N", 0.5264, 0.4891, 0.9642], ["O", 0.1127, 0.8449, 0.8265], ["O", 0.995, 0.002, 0.6103], ["O", 0.7834, 0.3734, 0.7067], ["O", 0.203, 0.8602, 0.9647], ["O", 0.4698, 0.9797, 0.9663], ["B", 0.0513, 0.3975, 0.9522], ["O", 0.9526, 0.0013, 0.9661], ["O", 0.9922, 0.6417, 0.6482], ["Sc", 0.7795, 0.257, 0.9383], ["B", 0.1439, 0.0293, 0.7578], ["B", 0.3327, 0.9048, 0.951], ["B", 0.654, 0.6752, 0.9048], ["B", 0.8711, 0.189, 0.7781], ["O", 0.7949, 0.6468, 0.9653], ["O", 0.3642, 0.482, 0.8476], ["O", 0.1923, 0.3311, 0.6085], ["O", 0.0622, 0.0764, 0.7444], ["O", 0.4796, 0.3442, 0.8382], ["O", 0.9182, 0.6261, 0.7147], ["B", 0.7044, 0.832, 0.8679], ["B", 0.2774, 0.6647, 0.8285], ["O", 0.508, 0.0234, 0.6079], ["O", 0.7575, 0.9475, 0.6746], ["O", 0.656, 0.3599, 0.6096], ["O", 0.4268, 0.3765, 0.8847], ["O", 0.8237, 0.0013, 0.926], ["B", 0.5324, 0.5834, 0.7859], ["B", 0.9274, 0.3608, 0.6231], ["O", 0.3126, 0.3428, 0.6497], ["O", 0.6816, 0.3194, 0.9651], ["O", 0.3653, 0.6892, 0.6094], ["O", 0.2443, 0.6126, 0.8552], ["B", 0.9974, 0.1387, 0.7581], ["N", 0.9066, 0.1904, 0.7487], ["B", 0.5816, 0.4173, 0.6231], ["O", 0.9822, 0.3461, 0.9277], ["B", 0.5269, 0.4082, 0.7124], ["O", 0.3805, 0.8102, 0.7443], ["O", 0.6017, 0.6678, 0.8092], ["O", 0.4753, 0.8664, 0.6446], ["B", 0.2009, 0.9917, 0.8249], ["O", 0.8671, 0.6707, 0.6096], ["O", 0.4057, 0.9352, 0.7018], ["B", 0.0627, 0.12, 0.8067], ["B", 0.0766, 0.728, 0.8095], ["Sc", 0.4901, 0.8042, 0.9392], ["O", 0.3474, 0.2229, 0.9657], ["Sc", 0.4108, 0.2706, 0.8007], ["B", 0.3477, 0.4103, 0.9027], ["O", 0.5755, 0.6549, 0.7598], ["N", 0.6684, 0.0872, 0.9054], ["O", 0.7789, 0.9731, 0.8773], ["O", 0.2891, 0.1362, 0.7627], ["B", 0.4924, 0.7911, 0.6223], ["B", 0.7167, 0.7706, 0.7514], ["B", 0.2957, 0.5264, 0.8662], ["Sc", 0.3838, 0.6276, 0.7395], ["N", 0.9836, 0.1517, 0.7894], ["B", 0.9976, 0.5296, 0.6615], ["O", 0.147, 0.0153, 0.648], ["N", 0.3153, 0.1803, 0.6129], ["B", 0.4479, 0.9699, 0.6336], ["N", 0.1607, 0.6531, 0.8089], ["O", 0.3528, 0.6701, 0.966], ["O", 0.1373, 0.3523, 0.9657], ["O", 0.7239, 0.724, 0.8791]]}, "structure_after_r2scan": {"lattice_angstrom": [[9.228, 5.328, 0.0], [-9.228, 5.328, 0.0], [0.0, 0.0, 47.601]], "sites_fractional": [["Si", 0.0019, 0.4958, 0.5728], ["Si", 0.1601, 0.826, 0.5757], ["Si", 0.9993, 0.0007, 0.5765], ["Si", 0.1729, 0.3322, 0.5751], ["Si", 0.3389, 0.669, 0.5751], ["Si", 0.3297, 0.1648, 0.577], ["Si", 0.5054, 0.4988, 0.5753], ["Si", 0.6618, 0.8329, 0.5766], ["Si", 0.5012, 0.0037, 0.5744], ["Si", 0.6652, 0.3374, 0.5753], ["Si", 0.8402, 0.6685, 0.5757], ["Si", 0.8373, 0.1754, 0.5767], ["C", 0.1692, 0.6652, 0.5623], ["C", 0.3292, 0.9971, 0.5639], ["C", 0.1657, 0.1641, 0.5622], ["C", 0.3384, 0.5016, 0.5629], ["C", 0.501, 0.8366, 0.5615], ["C", 0.4969, 0.3299, 0.5619], ["C", 0.6709, 0.6691, 0.5638], ["C", 0.8313, 0.0019, 0.5648], ["C", 0.669, 0.1713, 0.5629], ["C", 0.8346, 0.5002, 0.5618], ["C", 0.0004, 0.8358, 0.5621], ["C", 0.0056, 0.3315, 0.5615], ["Si", 0.1676, 0.6667, 0.5226], ["Si", 0.3317, 0.9994, 0.5233], ["Si", 0.1664, 0.1658, 0.5229], ["Si", 0.3343, 0.5002, 0.5229], ["Si", 0.5003, 0.834, 0.5225], ["Si", 0.4988, 0.3321, 0.5227], ["Si", 0.6678, 0.6673, 0.5233], ["Si", 0.8326, 0.0005, 0.5237], ["Si", 0.6674, 0.1678, 0.523], ["Si", 0.833, 0.4999, 0.5225], ["Si", 0.0001, 0.834, 0.5228], ["Si", 0.0011, 0.3322, 0.5224], ["C", 0.1667, 0.5, 0.5097], ["C", 0.3333, 0.8333, 0.5097], ["C", 0.1667, 1.0, 0.5097], ["C", 0.3333, 0.3333, 0.5097], ["C", 0.5, 0.6667, 0.5097], ["C", 0.5, 0.1667, 0.5097], ["C", 0.6667, 0.5, 0.5097], ["C", 0.8333, 0.8333, 0.5097], ["C", 0.6667, 1.0, 0.5097], ["C", 0.8333, 0.3333, 0.5097], ["C", 0.0, 0.6667, 0.5097], ["C", 0.0, 0.1667, 0.5097], ["Si", 0.1667, 0.5, 0.4699], ["Si", 0.3333, 0.8333, 0.4699], ["Si", 0.1667, 1.0, 0.4699], ["Si", 0.3333, 0.3333, 0.4699], ["Si", 0.5, 0.6667, 0.4699], ["Si", 0.5, 0.1667, 0.4699], ["Si", 0.6667, 0.5, 0.4699], ["Si", 0.8333, 0.8333, 0.4699], ["Si", 0.6667, 1.0, 0.4699], ["Si", 0.8333, 0.3333, 0.4699], ["Si", 0.0, 0.6667, 0.4699], ["Si", 0.0, 0.1667, 0.4699], ["C", 0.1667, 0.6667, 0.4567], ["C", 0.3333, 0.0, 0.4567], ["C", 0.1667, 0.1667, 0.4567], ["C", 0.3333, 0.5, 0.4567], ["C", 0.5, 0.8333, 0.4567], ["C", 0.5, 0.3333, 0.4567], ["C", 0.6667, 0.6667, 0.4567], ["C", 0.8333, 0.0, 0.4567], ["C", 0.6667, 0.1667, 0.4567], ["C", 0.8333, 0.5, 0.4567], ["C", 0.0, 0.8333, 0.4567], ["C", 0.0, 0.3333, 0.4567], ["Si", 0.1667, 0.6667, 0.417], ["Si", 0.3333, 0.0, 0.417], ["Si", 0.1667, 0.1667, 0.417], ["Si", 0.3333, 0.5, 0.417], ["Si", 0.5, 0.8333, 0.417], ["Si", 0.5, 0.3333, 0.417], ["Si", 0.6667, 0.6667, 0.417], ["Si", 0.8333, 0.0, 0.417], ["Si", 0.6667, 0.1667, 0.417], ["Si", 0.8333, 0.5, 0.417], ["Si", 0.0, 0.8333, 0.417], ["Si", 0.0, 0.3333, 0.417], ["C", 1.0, 0.5, 0.4039], ["C", 0.1667, 0.8333, 0.4039], ["C", 0.0, 0.0, 0.4039], ["C", 0.1667, 0.3333, 0.4039], ["C", 0.3333, 0.6667, 0.4039], ["C", 0.3333, 0.1667, 0.4039], ["C", 0.5, 0.5, 0.4039], ["C", 0.6667, 0.8333, 0.4039], ["C", 0.5, 1.0, 0.4039], ["C", 0.6667, 0.3333, 0.4039], ["C", 0.8333, 0.6667, 0.4039], ["C", 0.8333, 0.1667, 0.4039], ["Si", 1.0, 0.5, 0.3641], ["Si", 0.1667, 0.8333, 0.3641], ["Si", 0.0, 0.0, 0.3641], ["Si", 0.1667, 0.3333, 0.3641], ["Si", 0.3333, 0.6667, 0.3641], ["Si", 0.3333, 0.1667, 0.3641], ["Si", 0.5, 0.5, 0.3641], ["Si", 0.6667, 0.8333, 0.3641], ["Si", 0.5, 1.0, 0.3641], ["Si", 0.6667, 0.3333, 0.3641], ["Si", 0.8333, 0.6667, 0.3641], ["Si", 0.8333, 0.1667, 0.3641], ["C", 0.1667, 0.6667, 0.3509], ["C", 0.3333, 0.0, 0.3509], ["C", 0.1667, 0.1667, 0.3509], ["C", 0.3333, 0.5, 0.3509], ["C", 0.5, 0.8333, 0.3509], ["C", 0.5, 0.3333, 0.3509], ["C", 0.6667, 0.6667, 0.3509], ["C", 0.8333, 0.0, 0.3509], ["C", 0.6667, 0.1667, 0.3509], ["C", 0.8333, 0.5, 0.3509], ["C", 0.0, 0.8333, 0.3509], ["C", 0.0, 0.3333, 0.3509], ["H", 0.1667, 0.6667, 0.3284], ["H", 0.3333, 0.0, 0.3284], ["H", 0.1667, 0.1667, 0.3284], ["H", 0.3333, 0.5, 0.3284], ["H", 0.5, 0.8333, 0.3284], ["H", 0.5, 0.3333, 0.3284], ["H", 0.6667, 0.6667, 0.3284], ["H", 0.8333, 0.0, 0.3284], ["H", 0.6667, 0.1667, 0.3284], ["H", 0.8333, 0.5, 0.3284], ["H", 0.0, 0.8333, 0.3284], ["H", 0.0, 0.3333, 0.3284], ["Si", 0.9994, 0.4971, 0.0004], ["Si", 0.1709, 0.8381, 0.9987], ["Si", 0.9929, 0.9994, 0.9994], ["Si", 0.1611, 0.3358, 0.9997], ["Si", 0.3356, 0.6654, 0.9995], ["Si", 0.3355, 0.1764, 0.0001], ["Si", 0.504, 0.4982, 0.0005], ["Si", 0.6675, 0.8377, 0.0014], ["Si", 0.4937, 0.9977, 0.0015], ["Si", 0.6679, 0.3295, 0.9989], ["Si", 0.8266, 0.663, 0.9991], ["Si", 0.8295, 0.1598, 0.0019], ["C", 0.1672, 0.6676, 0.012], ["C", 0.3313, 0.0054, 0.0133], ["C", 0.1629, 0.1673, 0.0118], ["C", 0.3334, 0.4974, 0.0126], ["C", 0.4988, 0.8334, 0.0138], ["C", 0.5041, 0.3335, 0.0141], ["C", 0.6654, 0.6689, 0.0133], ["C", 0.832, 0.9985, 0.0154], ["C", 0.6639, 0.163, 0.0133], ["C", 0.8331, 0.4997, 0.0123], ["C", 0.9988, 0.8321, 0.0106], ["C", 0.9953, 0.3303, 0.0142], ["Si", 0.1667, 0.6669, 0.0523], ["Si", 0.3329, 0.0014, 0.0529], ["Si", 0.1657, 0.1668, 0.0523], ["Si", 0.3333, 0.4992, 0.0525], ["Si", 0.4999, 0.8331, 0.0531], ["Si", 0.501, 0.333, 0.0531], ["Si", 0.6661, 0.6669, 0.0529], ["Si", 0.8331, 0.9998, 0.0539], ["Si", 0.6659, 0.166, 0.053], ["Si", 0.8331, 0.4999, 0.0524], ["Si", 0.9997, 0.8328, 0.0519], ["Si", 0.9991, 0.3324, 0.0533], ["C", 0.1667, 0.5, 0.066], ["C", 0.3333, 0.8333, 0.066], ["C", 0.1667, 1.0, 0.066], ["C", 0.3333, 0.3333, 0.066], ["C", 0.5, 0.6667, 0.066], ["C", 0.5, 0.1667, 0.066], ["C", 0.6667, 0.5, 0.066], ["C", 0.8333, 0.8333, 0.066], ["C", 0.6667, 1.0, 0.066], ["C", 0.8333, 0.3333, 0.066], ["C", 0.0, 0.6667, 0.066], ["C", 0.0, 0.1667, 0.066], ["Si", 0.1667, 0.5, 0.1058], ["Si", 0.3333, 0.8333, 0.1058], ["Si", 0.1667, 1.0, 0.1058], ["Si", 0.3333, 0.3333, 0.1058], ["Si", 0.5, 0.6667, 0.1058], ["Si", 0.5, 0.1667, 0.1058], ["Si", 0.6667, 0.5, 0.1058], ["Si", 0.8333, 0.8333, 0.1058], ["Si", 0.6667, 1.0, 0.1058], ["Si", 0.8333, 0.3333, 0.1058], ["Si", 0.0, 0.6667, 0.1058], ["Si", 0.0, 0.1667, 0.1058], ["C", 0.1667, 0.6667, 0.119], ["C", 0.3333, 0.0, 0.119], ["C", 0.1667, 0.1667, 0.119], ["C", 0.3333, 0.5, 0.119], ["C", 0.5, 0.8333, 0.119], ["C", 0.5, 0.3333, 0.119], ["C", 0.6667, 0.6667, 0.119], ["C", 0.8333, 0.0, 0.119], ["C", 0.6667, 0.1667, 0.119], ["C", 0.8333, 0.5, 0.119], ["C", 0.0, 0.8333, 0.119], ["C", 0.0, 0.3333, 0.119], ["Si", 0.1667, 0.6667, 0.1587], ["Si", 0.3333, 0.0, 0.1587], ["Si", 0.1667, 0.1667, 0.1587], ["Si", 0.3333, 0.5, 0.1587], ["Si", 0.5, 0.8333, 0.1587], ["Si", 0.5, 0.3333, 0.1587], ["Si", 0.6667, 0.6667, 0.1587], ["Si", 0.8333, 0.0, 0.1587], ["Si", 0.6667, 0.1667, 0.1587], ["Si", 0.8333, 0.5, 0.1587], ["Si", 0.0, 0.8333, 0.1587], ["Si", 0.0, 0.3333, 0.1587], ["C", 1.0, 0.5, 0.1718], ["C", 0.1667, 0.8333, 0.1718], ["C", 0.0, 0.0, 0.1718], ["C", 0.1667, 0.3333, 0.1718], ["C", 0.3333, 0.6667, 0.1718], ["C", 0.3333, 0.1667, 0.1718], ["C", 0.5, 0.5, 0.1718], ["C", 0.6667, 0.8333, 0.1718], ["C", 0.5, 1.0, 0.1718], ["C", 0.6667, 0.3333, 0.1718], ["C", 0.8333, 0.6667, 0.1718], ["C", 0.8333, 0.1667, 0.1718], ["Si", 1.0, 0.5, 0.2116], ["Si", 0.1667, 0.8333, 0.2116], ["Si", 0.0, 0.0, 0.2116], ["Si", 0.1667, 0.3333, 0.2116], ["Si", 0.3333, 0.6667, 0.2116], ["Si", 0.3333, 0.1667, 0.2116], ["Si", 0.5, 0.5, 0.2116], ["Si", 0.6667, 0.8333, 0.2116], ["Si", 0.5, 1.0, 0.2116], ["Si", 0.6667, 0.3333, 0.2116], ["Si", 0.8333, 0.6667, 0.2116], ["Si", 0.8333, 0.1667, 0.2116], ["C", 0.1667, 0.6667, 0.2248], ["C", 0.3333, 0.0, 0.2248], ["C", 0.1667, 0.1667, 0.2248], ["C", 0.3333, 0.5, 0.2248], ["C", 0.5, 0.8333, 0.2248], ["C", 0.5, 0.3333, 0.2248], ["C", 0.6667, 0.6667, 0.2248], ["C", 0.8333, 0.0, 0.2248], ["C", 0.6667, 0.1667, 0.2248], ["C", 0.8333, 0.5, 0.2248], ["C", 0.0, 0.8333, 0.2248], ["C", 0.0, 0.3333, 0.2248], ["H", 0.1667, 0.6667, 0.2473], ["H", 0.3333, 0.0, 0.2473], ["H", 0.1667, 0.1667, 0.2473], ["H", 0.3333, 0.5, 0.2473], ["H", 0.5, 0.8333, 0.2473], ["H", 0.5, 0.3333, 0.2473], ["H", 0.6667, 0.6667, 0.2473], ["H", 0.8333, 0.0, 0.2473], ["H", 0.6667, 0.1667, 0.2473], ["H", 0.8333, 0.5, 0.2473], ["H", 0.0, 0.8333, 0.2473], ["H", 0.0, 0.3333, 0.2473], ["O", 0.8206, 0.1319, 0.9669], ["B", 0.4791, 0.0279, 0.8449], ["O", 0.6755, 0.4599, 0.7104], ["O", 0.6854, 0.869, 0.9664], ["O", 0.0749, 0.5489, 0.6847], ["O", 0.3575, 0.885, 0.9246], ["O", 0.5476, 0.7122, 0.9139], ["O", 0.1787, 0.7105, 0.7227], ["B", 0.5306, 0.0165, 0.8954], ["O", 0.5952, 0.1847, 0.7912], ["O", 0.9986, 0.4704, 0.9661], ["O", 0.8533, 0.2181, 0.6106], ["B", 0.7961, 0.4461, 0.7127], ["O", 0.4842, 0.2683, 0.7356], ["B", 0.4376, 0.366, 0.6657], ["O", 0.4432, 0.3849, 0.7853], ["O", 0.1959, 0.4607, 0.756], ["B", 0.6634, 0.1388, 0.8078], ["O", 0.675, 0.5831, 0.9218], ["B", 0.4271, 0.0198, 0.7003], ["B", 0.326, 0.7745, 0.7207], ["Sc", 0.608, 0.8428, 0.7025], ["O", 0.4292, 0.6686, 0.81], ["B", 0.2772, 0.0603, 0.6355], ["N", 0.1794, 0.0312, 0.8177], ["B", 0.6622, 0.5711, 0.9507], ["O", 0.2896, 0.445, 0.888], ["B", 0.4303, 0.3364, 0.8549], ["B", 0.9967, 0.6959, 0.6226], ["B", 0.83, 0.994, 0.9551], ["O", 0.8321, 0.7024, 0.7625], ["B", 0.7448, 0.9939, 0.9044], ["B", 0.4066, 0.3482, 0.9522], ["O", 0.9726, 0.6167, 0.7857], ["O", 0.347, 0.3486, 0.9274], ["B", 0.9597, 0.7179, 0.7697], ["O", 0.5219, 0.4853, 0.6095], ["O", 0.6269, 0.8228, 0.6108], ["O", 0.0961, 0.8384, 0.7646], ["O", 0.4711, 0.6277, 0.6956], ["O", 0.5626, 0.3962, 0.6519], ["B", 0.2777, 0.2847, 0.6244], ["O", 0.9379, 0.1196, 0.7036], ["N", 0.6975, 0.0639, 0.7187], ["O", 0.9857, 0.0917, 0.656], ["O", 0.3627, 0.9725, 0.8271], ["O", 0.3217, 0.0366, 0.7141], ["B", 0.0597, 0.6107, 0.7084], ["O", 0.93, 0.3816, 0.6505], ["O", 0.5517, 0.1427, 0.6929], ["B", 0.3702, 0.1328, 0.7358], ["O", 0.4293, 0.3495, 0.6945], ["O", 0.4499, 0.0002, 0.8739], ["B", 0.1823, 0.5267, 0.776], ["B", 0.5637, 0.6903, 0.819], ["O", 0.3634, 0.0094, 0.6468], ["O", 0.79, 0.1362, 0.8016], ["B", 0.8916, 0.04, 0.6788], ["O", 0.9981, 0.4787, 0.6067], ["O", 0.7262, 0.8078, 0.7325], ["O", 0.6152, 0.0885, 0.8354], ["B", 0.0364, 0.0307, 0.6383], ["O", 0.1286, 0.7917, 0.6097], ["B", 0.6813, 0.1727, 0.7069], ["O", 0.638, 0.7957, 0.8382], ["B", 0.8432, 0.1059, 0.7248], ["N", 0.523, 0.4834, 0.9645], ["O", 0.1261, 0.7745, 0.8215], ["O", 0.994, 0.0, 0.6106], ["O", 0.7912, 0.3185, 0.7091], ["O", 0.2029, 0.862, 0.9645], ["O", 0.4682, 0.9793, 0.9668], ["B", 0.0527, 0.3902, 0.9518], ["O", 0.9545, 0.9971, 0.9662], ["O", 0.9947, 0.6373, 0.6481], ["Sc", 0.7836, 0.2559, 0.9387], ["B", 0.1495, 0.9754, 0.7564], ["B", 0.3329, 0.9106, 0.951], ["B", 0.6371, 0.6644, 0.9055], ["B", 0.8769, 0.124, 0.7834], ["O", 0.7913, 0.6444, 0.9653], ["O", 0.3665, 0.4123, 0.8431], ["O", 0.1972, 0.3298, 0.6093], ["O", 0.0696, 0.0298, 0.745], ["O", 0.4789, 0.2679, 0.839], ["O", 0.9252, 0.5709, 0.7189], ["B", 0.6919, 0.812, 0.8651], ["B", 0.2944, 0.6093, 0.8207], ["O", 0.5064, 0.0202, 0.6082], ["O", 0.7654, 0.9177, 0.6755], ["O", 0.6567, 0.3571, 0.6097], ["O", 0.4344, 0.3314, 0.8838], ["O", 0.8287, 0.9907, 0.9252], ["B", 0.5442, 0.5226, 0.7831], ["B", 0.9237, 0.3541, 0.6226], ["O", 0.3135, 0.3331, 0.6515], ["O", 0.6801, 0.3148, 0.9649], ["O", 0.3666, 0.6872, 0.6093], ["O", 0.2566, 0.556, 0.8472], ["B", 0.0018, 0.0826, 0.7606], ["N", 0.9008, 0.1266, 0.7536], ["B", 0.5813, 0.4126, 0.6235], ["O", 0.9856, 0.3374, 0.9271], ["B", 0.5349, 0.3552, 0.7118], ["O", 0.4034, 0.7397, 0.7381], ["O", 0.6174, 0.6165, 0.8053], ["O", 0.4792, 0.8632, 0.6445], ["B", 0.2158, 0.9214, 0.8233], ["O", 0.868, 0.6685, 0.61], ["O", 0.4076, 0.8822, 0.7004], ["B", 0.0791, 0.0572, 0.8082], ["B", 0.091, 0.6638, 0.8029], ["Sc", 0.4939, 0.8124, 0.9406], ["O", 0.3469, 0.2165, 0.9662], ["Sc", 0.4238, 0.2034, 0.8002], ["B", 0.3579, 0.3762, 0.9], ["O", 0.5788, 0.5864, 0.7561], ["N", 0.6487, 0.0548, 0.9113], ["O", 0.7424, 0.9448, 0.8775], ["O", 0.2969, 0.0774, 0.761], ["B", 0.4946, 0.7876, 0.6221], ["B", 0.7203, 0.7086, 0.7491], ["B", 0.3044, 0.4709, 0.8599], ["Sc", 0.3984, 0.5525, 0.7295], ["N", 0.9988, 0.0936, 0.792], ["B", 0.9995, 0.523, 0.6602], ["O", 0.1454, 0.0058, 0.6478], ["N", 0.3153, 0.1749, 0.6137], ["B", 0.4493, 0.9654, 0.6339], ["N", 0.1792, 0.5942, 0.8005], ["O", 0.3519, 0.6726, 0.9659], ["O", 0.1435, 0.3526, 0.9656], ["O", 0.6903, 0.6969, 0.8782]]}, "definitions": "The barrier for holes is the channel's valence edge less the insulator's, and that for electrons is the insulator's conduction edge less the channel's. By our own rule, the glass's valence edge passes over one filled level for every 20 anions, which in oxides usually puts it 0.2 to 0.7 eV under the highest, and with nitrogen can put it further. Its conduction edge passes over up to as many empty levels that are spread over fewer than ten atoms.", "run_times": ["r²SCAN and HSE06 on the channel's crystal (8 atoms): 8 s on 16 vCPUs (Intel Xeon).", "melt, quench and vibrations of the glass with PET-MAD, 6 runs (131 atoms): 1,774 to 3,692 s each on 4 vCPUs (AMD EPYC, Intel Xeon).", "r²SCAN relaxation of the glass in the DFT code, 6 runs (131 atoms): 337 to 833 s each on 16 vCPUs (AMD EPYC, Intel Xeon).", "levels of the glass in the DFT code, once with HSE06 and twice with dielectric-dependent PBE0, 6 runs (131 atoms): 321 to 393 s each on 16 vCPUs (AMD EPYC, Intel Xeon).", "melt and quench of the insulator on the channel with PET-MAD, 10 runs (301 atoms): 750 to 4,580 s each on 16 vCPUs (AMD EPYC, Intel Xeon).", "r²SCAN relaxation of the stack in the DFT code, 10 runs (397 atoms): 184 to 503 s each on 16 vCPUs (AMD EPYC, Intel Xeon)."]}